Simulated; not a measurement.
{"formula": "C20H6F10N2", "space_group": "P-1", "property": "relaxed structure and formation energy", "method": {"name": "r²SCAN+rVV10", "program": "dft", "known_error": "On molecular and organic crystals with hydrogen in our tests, none with a Hubbard U, it put 14 formation energies 0.1 eV per atom below their measured enthalpies, and made volumes 5% too small, on average. Its competing phases and elements may have used any of our builds. Put on one zero, their energies agreed within 0.13 meV per atom in nine of ten, but about one magnetic run in fifty ended in another state."}, "notes": ["The hull is built from a list of measured and predicted phases of these elements, in the same method. Most of those were relaxed by a learned potential and then loosely by DFT, which in a few left the potential's cell as it was.", "The cohesive energy is relative to free atoms, and not to free molecules.", "An organic compound can lie far above the hull and still keep, since its bonds change only over high barriers.", "The groups are judged by their atoms' distances, and leave out bonds to metals.", "A label such as C1 counts that element's sites, in the structure's order.", "The formation energy is relative to graphite, H₂ molecules, N₂ molecules and F₂ molecules.", "Our list of phases has no other structure of this formula, so none was compared."], "caution": "Some of these results are doubtful; see the notes after them.", "structure": {"cell": {"a": 5.735, "b": 7.78, "c": 9.871, "alpha": 111.59, "beta": 99.53, "gamma": 96.3}, "sites": [["C", "2i", 0.0423, 0.3582, 0.2042], ["C", "2i", 0.1847, 0.6939, 0.2379], ["C", "2i", 0.2238, 0.5277, 0.255], ["C", "2i", 0.2661, 0.0061, 0.9368], ["C", "2i", 0.3221, 0.8357, 0.9388], ["C", "2i", 0.3644, 0.8513, 0.2906], ["C", "2i", 0.3613, 0.3138, 0.6193], ["C", "2i", 0.4062, 0.1527, 0.6401], ["C", "2i", 0.442, 0.1665, 0.9962], ["C", "2i", 0.4557, 0.5312, 0.3291], ["H", "2i", 0.091, 0.2541, 0.2483], ["H", "2i", 0.085, 0.0143, 0.8904], ["H", "2i", 0.401, 0.2986, 0.9944], ["N", "2i", 0.1588, 0.6663, 0.886], ["F", "2i", 0.0314, 0.2901, 0.8243], ["F", "2i", 0.1442, 0.3181, 0.5492], ["F", "2i", 0.2322, 0.0031, 0.5932], ["F", "2i", 0.3169, 1.0097, 0.2786], ["F", "2i", 0.4927, 0.6204, 0.6479]], "relaxed_in": "r²SCAN+rVV10", "before_relaxation": {"source": "a measured one from the Crystallography Open Database", "space_group": "P-1", "cell": {"a": 5.846, "b": 7.929, "c": 10.331, "alpha": 109.78, "beta": 102.35, "gamma": 96.13}, "sites": [["C", "2i", 0.0412, 0.3466, 0.1958], ["C", "2i", 0.1816, 0.6772, 0.2369], ["C", "2i", 0.2228, 0.515, 0.2513], ["C", "2i", 0.2718, 0.0061, 0.9322], ["C", "2i", 0.3223, 0.8423, 0.9398], ["C", "2i", 0.3571, 0.832, 0.2909], ["C", "2i", 0.3683, 0.33, 0.6216], ["C", "2i", 0.416, 0.1726, 0.639], ["C", "2i", 0.4473, 0.1619, 0.9911], ["C", "2i", 0.4532, 0.5169, 0.3247], ["H", "2i", 0.0766, 0.2507, 0.2242], ["H", "2i", 0.1183, 0.0109, 0.887], ["H", "2i", 0.4114, 0.2708, 0.9846], ["N", "2i", 0.1557, 0.6743, 0.8864], ["F", "2i", 0.0342, 0.3079, 0.8272], ["F", "2i", 0.1509, 0.3345, 0.5516], ["F", "2i", 0.2455, 0.0229, 0.5881], ["F", "2i", 0.3091, 0.9869, 0.2789], ["F", "2i", 0.4943, 0.6327, 0.6544]]}}, "values": {"formation_energy_eV_per_atom": -0.447, "energy_above_hull_meV_per_atom": 364, "cohesive_energy_eV_per_atom": 5.36, "band_gap_eV": 1.93, "gap_is_direct": false, "least_direct_gap_eV": 2.03, "density_g_per_cm3": 1.94, "volume_Å3_per_atom": 10.44, "magnetic_order": "none", "covalent_groups_of_non_metals_per_formula_unit": {"C20H6F10N2": 1}, "dimensions_of_bonding": 0, "is_polar": false, "nearest_neighbours_Å": {"C–H": 1.08, "C–N": 1.28, "C–F": 1.33, "C–C": 1.38}, "neighbours": {"C1": "1 H at 1.09 Å, 1 N at 1.28 Å and 1 C at 1.45 Å (N–C–C 122°)", "C2, C6, C7, C8 and C10": "1 F at 1.33 Å and 2 C at 1.38 to 1.40 Å", "C3": "3 C (2 at 1.40 and 1 at 1.45 Å)", "C4 and C9": "1 H at 1.08 Å and 2 C at 1.38 to 1.40 Å (C–C–C 120 to 121°)", "C5": "1 N at 1.40 Å and 2 C at 1.40 Å", "H1, H2 and H3": "1 C at 1.08 to 1.09 Å", "N": "2 C at 1.28 and 1.40 Å (120° apart)", "F1, F2, F3, F4 and F5": "1 C at 1.33 Å"}, "lowest_mixture_of_other_formulas": [{"formula": "C", "share_of_atoms": 0.483}, {"formula": "NH4(HF)3F", "space_group": "R3c", "share_of_atoms": 0.271, "formation_energy_eV_per_atom": -1.365, "structure_is_from": "the Materials Project"}, {"formula": "CF4", "space_group": "C2/c", "share_of_atoms": 0.216, "formation_energy_eV_per_atom": -2.036, "structure_is_from": "the Materials Project"}, {"formula": "N2", "space_group": "P4_2/mnm", "share_of_atoms": 0.03, "formation_energy_eV_per_atom": -0.047, "structure_is_from": "the Materials Project"}], "energy_above_that_mixture_meV_per_atom": 364}, "measured": ["Measured at an unlisted temperature: a = 5.846 Å, b = 7.929 Å, c = 10.331 Å, α = 109.78°, β = 102.35° and γ = 96.13° (Collas et al., CrystEngComm, 2011; COD 7205284). The relaxed volume is 8.1% smaller. In the measured cell, the relaxed fractional coordinates put every atom within 0.24 Å of its measured place.", "Measured: volume 11.36 Å³/atom (293 K, diffraction)."], "notes_on_the_results": {"notes": ["DFT reaches this structure both by itself and after a learned potential has taken the relaxation's first steps. No distortion of lower symmetry was looked for, except any that an order of spins or orbitals brings, so the crystal may be unstable against one.", "Its volume ends 8% smaller than in the measured structure from which it began. The calculation leaves out thermal and zero-point expansion.", "The strongest bonds, judged by their lengths, form separate C₂₀H₆N₂F₁₀ groups, and the shortest contact between those is H–F at 2.45 Å. Between atoms other than H it is F–F at 2.74 Å.", "No moments survive from a start with parallel spins.", "The band gap is indirect, from the zone-boundary point k = (0.5, −0.5, 0.5) to the zone-boundary point k = (0.5, 0, −0.5). The least direct gap lies at a point near k = (−0.51, 0.11, 0.15). Here k is in the reciprocal axes of the conventional cell.", "In our tests on crystals of molecules, so narrow a gap in r²SCAN+rVV10 was typically 25 to 40% narrower than HSE06's, which may itself be too narrow."]}, "run_times": {"relaxation_and_ground_state": ["The learned potential PET-MAD, first guess at the structure, which DFT may not use (38 atoms): 28 s on 4 vCPUs (AMD EPYC).", "r²SCAN+rVV10 single point, 2 runs (38 atoms, 36 k-points, spin-polarised): 12 s each on 16 vCPUs (AMD EPYC).", "r²SCAN+rVV10 relaxation, 5 runs (38 atoms): from 8 s (30 k-points, 2 steps) to 30 s (36 k-points, 15 steps) on 16 vCPUs (AMD EPYC), summing to 78 s.", "r²SCAN+rVV10 single point with band energies, 3 runs (38 atoms, 30 k-points): from 10 s (bands at 45 k-points) to 19 s (bands at 118 k-points) on 16 vCPUs (AMD EPYC), summing to 39 s.", "Together these used 39 vCPU-minutes."]}}